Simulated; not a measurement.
{"material": "amorphous C₆₁Si₃₉ at 2.719 g/cm³", "nominal_atomic_percent": {"C": 61.0, "Si": 39.0}, "how_its_cells_were_made": "Learned potentials (NEPs) cooled 6 melts of about 100 atoms (starting temperature 3500 to 4300 K) at 7.6 to 36 K/ps, at the stated density. Of several coolings of each, the amorphous one of lowest energy was annealed by the learned potential PET-MAD. The amorphous ones were 2 from NEP89 and 4 from the NEP fitted to PBEsol. VASP, in r²SCAN+rVV10 without spin, then relaxed each glass's atoms at 0 K. Springs hindered gas molecules from forming while it was hot. The density is an input. So fast a quench leaves far more dangling bonds than a real film has, and the composition may really crystallise or unmix.", "cells": 6, "density": {"method": "It's an input.", "g_per_cm3": 2.72}, "pressure": {"method": "The static pressure at that density, in r²SCAN+rVV10 by our DFT code.", "known_error": "It was within 1.5 GPa of VASP's in 19 films. It depends on the quench, and isn't a prediction of a deposited film's stress.", "gpa": -6.3}, "thermal_conductivity": {"method": "Calculated by the harmonic theory of Allen and Feldman, in r²SCAN+rVV10 without spin, by our plane-wave PAW DFT code. That relaxed each cell's atoms again at its volume, to 0.003 eV/Å, and found its force constants by perturbation theory, at 500 eV and the k-point (¼, ¼, ¼). They were interpolated to 4×4×4 wavevectors, with the long-ranged forces of the Born charges. Those forces are left out in cells 1, 3, 4, 5 and 6, where the filled and empty levels at that k-point, which may be a defect's, lie within 0.5 eV, and the levels there are smeared by 0.05 eV. A mode's diffusivity sums its couplings to the others by the heat flux, and we gave that sum's delta function a Gaussian's standard deviation of 1.8 to 1.9 meV, which is four spacings of the lower half of the modes. The modes have Bose–Einstein statistics, and the structure is frozen at every temperature. Anharmonicity, the long free paths of sound waves, any electrons' heat and a film's interfaces are left out.", "known_error": "It failed its check, and can read far too low. For 17 films of silicon nitride, silicon and carbon at room temperature, it gave a median 0.7 of the measured value, and 0.4 to 1.0 for eight in ten. It told them apart no better than one constant does. Hydrogenated silicon came out at a third of the measured value, and a bulk diamond-like carbon at under a tenth. Three carbon films read 0.8 to 1.5 at room temperature, and 0.4 to 0.9 at 100 K.", "numerical_tests": "In tests on ten networks' cells, more k-points moved the value at 300 K by 1% or less, and the Born charges' forces by up to 3%. Twice the atoms raised silicon's by 11%. VASP's force constants, with our own sum, agreed within about 1% in one cell.", "cautions": ["Some of these results are doubtful; see the notes after them."], "at_300_k_w_per_m_k": 1.27, "its_standard_error_over_the_cells": 0.03, "by_cell_at_300_k_w_per_m_k": {"1": 1.16, "2": 1.33, "3": 1.31, "4": 1.24, "5": 1.32, "6": 1.28}, "thermal_diffusivity_at_300_k_mm2_per_s": 0.613, "by_temperature_w_per_m_k": {"100 K": 0.503, "150 K": 0.808, "200 K": 1.03, "250 K": 1.17, "300 K": 1.27, "400 K": 1.4, "500 K": 1.47, "600 K": 1.51}, "notes_on_the_results": {"cautions": ["In cells 2, 3, 5 and 6, halving or doubling the Gaussian changes the value at 300 K by 11 to 15%.", "In every cell, halving or doubling the Gaussian changes the value at 100 K by 20 to 29%."]}}, "minimum_thermal_conductivity": {"method": "Cahill and Pohl's formula, for comparison, with the speeds of sound from Voigt's averages of VASP's r²SCAN+rVV10 elastic constants. For those a learned potential proposed how the ions follow a strain.", "known_error": "For 17 films, the value at 300 K was a median 0.75 of the measured one, and 0.55 to 1.5 for eight in ten. It told them apart no better than one constant does.", "longitudinal_and_transverse_speeds_km_per_s": [10.5, 6.5], "at_300_k_w_per_m_k": 1.6, "at_high_temperature_w_per_m_k": 2.6}, "thermodynamics": {"method": "Our harmonic sums over the same r²SCAN+rVV10 modes of our DFT code, at constant volume.", "known_error": "They weren't checked against measurements. They leave out anharmonicity, expansion, the glass transition and the configurational entropy.", "heat_capacity_j_per_g_k": {"100 K": 0.159, "150 K": 0.331, "200 K": 0.498, "250 K": 0.644, "300 K": 0.765, "400 K": 0.942, "500 K": 1.06, "600 K": 1.13}, "vibrational_entropy_at_300_k_j_per_k_and_mole_of_atoms": 9.76, "zero_point_energy_mev_per_atom": 110.0}, "vibrations": {"method": "Our sums over the same harmonic r²SCAN+rVV10 modes and Allen–Feldman diffusivities of our DFT code, with the cells pooled. A participation ratio is 1 where all atoms share a mode's energy equally.", "known_error": "They weren't checked against measurements. In four cells of various glasses, VASP's wavenumbers agreed within about 5 cm⁻¹ (root mean square). So small a cell describes the lowest band poorly, and overstates a localised mode's participation ratio.", "columns": ["per cent of the modes", "their mean diffusivity in mm²/s", "per cent of the conductivity at 300 K", "their mean participation ratio at Γ", "per cent of the infrared intensity at Γ, by the Born charges of cell 2"], "by_wavenumber_per_cm": {"0 to 100": [0.5, 5.301, 7.4, null, 0.0], "100 to 200": [4.9, 1.571, 21.2, 0.35, 1.8], "200 to 300": [11.8, 0.851, 25.9, 0.41, 2.2], "300 to 400": [14.5, 0.696, 23.4, 0.4, 2.8], "400 to 500": [12.0, 0.531, 12.8, 0.43, 4.9], "500 to 600": [11.2, 0.26, 4.9, 0.36, 10.2], "600 to 700": [11.4, 0.146, 2.3, 0.25, 25.2], "700 to 800": [11.2, 0.106, 1.3, 0.19, 26.8], "800 to 900": [8.4, 0.065, 0.5, 0.12, 12.4], "900 to 1000": [5.7, 0.038, 0.1, 0.09, 8.6], "1000 to 1100": [2.8, 0.022, 0.0, 0.07, 2.0], "1100 to 1200": [1.5, 0.009, 0.0, 0.05, 0.4], "1200 to 1300": [1.3, 0.004, 0.0, 0.04, 1.1], "1300 to 1400": [1.1, 0.002, 0.0, 0.03, 1.1], "1400 to 1500": [0.9, 0.006, 0.0, 0.03, 0.4], "1500 to 1600": [0.6, 0.003, 0.0, 0.03, 0.2], "1700 to 1800": [0.2, 0.0, 0.0, 0.02, 0.0], "1800 to 1900": [0.1, 0.0, 0.0, 0.02, 0.0], "2000 to 2100": [0.1, 0.0, 0.0, 0.02, 0.0]}}, "run_times": ["r²SCAN+rVV10 relaxation, perturbation theory and Allen–Feldman sums in our DFT code, 5 runs (100 atoms): 375 to 411 s each on 16 vCPUs (AMD EPYC).", "r²SCAN+rVV10 relaxation, perturbation theory with a field and Allen–Feldman sums in our DFT code (100 atoms): 496 s on 16 vCPUs (AMD EPYC)."]}